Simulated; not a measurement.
{"formula": "YNi", "space_group": "Pnma", "property": "surface energy and work function", "of": {"face": "(1 0 1)", "termination": "Y, with Y at 1.15 Å and Ni at 1.30 Å beneath it as cut"}, "method": {"name": "r²SCAN on a slab", "program": "dft", "known_error": "In our r²SCAN tests, work functions were 0.2 eV too low on average and up to 0.7 (37 faces of 16 crystals), and five elements' mean surface energies within 21% of measurement; compounds' are untested."}, "notes": ["The slab has no spin, so any moment that Ni would take up at the face is left out.", "The surface stress is rough: in our test on one face of a metal, it went from 0.8 to 1.9 N/m with the mesh and the thickness.", "The cut breaks 21.7 Y–Ni (2.87 to 3.01 Å) and 21.7 Y–Y (3.56 to 3.60 Å) bonds per nm², for the two new faces together.", "The slab is bare and stoichiometric. A learned potential (PET-OMat) chose its cut and starting positions, from which r²SCAN relaxed it. A reconstruction may have been missed, and no other thickness was tried."], "values": {"surface_energy_J_per_m2": 1.24, "work_function_eV": 2.61, "tensile_surface_stress_averaged_over_directions_N_per_m": 1.7, "outer_atoms_move_out_from_slab_middle_A": {"Y": -0.23}}, "structure": {"cell": {"a": 7.184, "b": 4.072, "c": 5.493}, "sites": [["Y", "4c", 0.1803, 0.25, 0.1322], ["Ni", "4c", 0.035, 0.25, 0.6182]], "relaxed_in": "r²SCAN", "starting_structure": "a measured one from the Crystallography Open Database", "slab": {"atoms": 24, "thickness_A": 13.1, "surface_cell": {"a": 4.07, "b": 9.04, "gamma": 90.0}}}, "ground_state": {"method": "r²SCAN", "program": "dft", "energy_above_hull_meV_per_atom": 0, "magnetic_order": "none"}, "run_times": {"this_property": ["The learned potential PET-OMat, first guess at the structure, which DFT may not use (8 atoms): 8 s on 4 vCPUs (AMD EPYC).", "The learned potential PET-OMat, screening and relaxations of candidate slabs, 3 runs (at most 112 atoms): from 24 s (1 face) to 2.7 min (14 faces) on 16 vCPUs, summing to 3.6 min.", "r²SCAN relaxation in a fixed cell (24 atoms, 36 k-points, cell with vacuum, 4 steps): 4 s on one H100 GPU.", "r²SCAN single point, 2 runs: 89 s (8 atoms, 1,260 k-points) and 2.1 min (24 atoms, 84 k-points, cell with vacuum) on 4 vCPUs (Intel Xeon).", "r²SCAN single point (8 atoms, 1,344 k-points): 12 s on 16 vCPUs (AMD EPYC).", "r²SCAN relaxation in a fixed cell, 2 runs (cell with vacuum, 4 steps): 14 s (16 atoms, 63 k-points) and 53 s (24 atoms, 54 k-points) on 16 vCPUs.", "r²SCAN single point, 3 runs: from 24 s (8 atoms, 1,400 k-points) to 2.0 min (24 atoms, 112 k-points, cell with vacuum) on 16 vCPUs (Intel Xeon), summing to 3.5 min.", "Together these used 2.5 vCPU-hours and 4 s of an H100.", "These runs were for 3 cuts of its faces together."]}}